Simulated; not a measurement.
{"material": "Y₃Si₅ on InAs(110)", "family": "semiconductors under one contact", "design": {"semiconductor": "InAs", "face": "(110)", "contact": "Y3Si5"}, "name": "Y₃Si₅ on InAs(110)", "semiconductor": "InAs", "semiconductor_face": "(110)", "contact": "Y3Si5", "contact_structure": "AlB₂ type with ordered vacancies", "contact_space_group": "P-62m", "spin": "none, so any magnetic order is left out", "terminating_element": null, "segregated_element": null, "method": "Periodic cells of alternating semiconductor and contact, each with two interfaces and its own orientation of the contact, which takes the strain. The learned potential PET-MAD chose each cell's endings and arrangement. Our DFT code then relaxed all but the semiconductor's middle in r²SCAN (PAW, 480 eV). A barrier joins r²SCAN's Fermi level to the bulk's HSE06 band edges through the electrostatic potential in that middle, with spin–orbit coupling in the valence edge. It and the interface energy are means of the cell's two interfaces. The interface energy is against the bulk semiconductor and the strained contact, whose strain energy is the learned potential's, at the chemical potentials given, which are in the middle of any range that is left free, and against the pure element for any added atoms. That with no reservoir has each cell at the potentials that favour it least, of those that the two crystals allow. A relaxation has settled once its forces are under 0.12 eV/Å and the next step promises under 0.03 eV, or once they are under 0.35 eV/Å and two steps have gained under 0.03 eV.", "check_against_measurements": {"summary": "The calculated electron barriers were compared with 84 published values, for cleanly laid metals and a few silicides on 16 semiconductors, and their difference between two semiconductors under one contact was 0.42 eV off (root mean square), or 0.38 eV without two partly finished cases. Diamond, SiC, GaN and ZnO were then set aside, as their barriers had been 0.6 to 1.2 eV off in separate checks of changing the contact, and on the other eleven it was 0.30 eV off, against 0.58 eV for predicting none, with barriers that were 0.16 eV too low on average, and nearly 0.4 eV on ZnS, ZnTe and CdTe. The difference between two contacts on one III–V crystal was worse than predicting none, and so was that between two nitrides or other such compounds on Si or Ge. On Ge, counting a later comparison, six of the seven contacts that were calculated under 0.35 eV measure 0.49 to 0.60. The ordered alloys, InAs, GaSb, AlSb, AlP, BP, BAs, BeTe, CdSe, the polar faces of CdS, compound contacts on any of these but Si and Ge, hole barriers, interface energies and the effect of changing the face are unchecked.", "properties": {"electron barrier": {"bar": "missed, with an error in a change of 0.42 eV, against a bar of 0.40 and 1.50 for predicting no change, once two partly finished cases are counted", "least_change_taken_as_resolved": "0.45 eV"}}, "failed": {"a barrier's change between two contacts on one III–V crystal": "an error in a change of 0.22 eV, against a bar of 0.40 and 0.17 for predicting no change", "a barrier's change between two nitrides or other such compounds on Si or Ge": "an error in a change of 0.36 eV, against a bar of 0.40 and 0.26 for predicting no change"}}, "notes": ["arsenic's chemical potential is against its layers as r²SCAN relaxed them, which lie much further apart than in grey arsenic", "every interface is clean and at 0 K; the search lets the outer 3 to 4 Å of each crystal mix, which for a reactive metal can take up most or all of the contact, as that may be only 11 Å thick", "the search is short and can miss the lowest arrangement, and the barriers have no image lowering or band bending", "the k-mesh is shifted to leave out the zone's centre, so states at a band's very edge aren't sampled; a negative barrier means that the Fermi level lies in the band, and its size is rough", "VASP supplied the band edges' small steps from the k-mesh to the true extrema, and the spin–orbit shift"], "caution": "Some of these results are doubtful; see the notes after them.", "electron_barrier_eV": -0.67, "hole_barrier_eV": 0.91, "hse06_band_gap_eV": 0.25, "interface_energy_J_per_m2": -0.18, "interface_energy_with_no_reservoir_J_per_m2": 0.52, "values_are": "means over the cells", "cells_without_a_result": 0, "barrier_standard_error_eV": 0.27, "barrier_standard_error_is": "from the difference between a cell's two interfaces", "chemical_potentials_against_the_elements_eV": {"In": -0.39, "As": -0.39, "Y": -0.96, "Si": -0.58}, "cells": [{"contact_face": "(11-20)", "contact_strains_percent": [6.2, 3.7], "area_angstrom2": 105.5, "formula": "As53In49Si40Y32", "electron_barrier_eV": -0.67, "hole_barrier_eV": 0.91, "interface_energy_J_per_m2": -0.18, "rough_electron_barriers_at_the_semiconductors_upper_and_lower_faces_from_the_field_in_its_middle_eV": [-0.4, -0.93], "k_mesh": [4, 2, 1], "largest_force_eV_per_angstrom": 0.105, "relaxation_settled": true, "thickest_mixed_layer_angstrom": 2.1, "contact_atoms": 72, "contact_atoms_over_3.6_angstrom_from_the_semiconductors": 49, "structure_from_the_learned_potential": {"lattice_angstrom": [[8.638, 0.0, 0.0], [0.0, 12.216, 0.0], [-2.172, -4.831, 42.346]], "species": ["Si", "Y", "Y", "Si", "Y", "Y", "Si", "Si", "Si", "Si", "Si", "Si", "Si", "Si", "Y", "Y", "In", "Y", "Y", "Y", "Y", "As", "As", "As", "Y", "Y", "In", "As", "As", "In", "As", "As", "In", "In", "As", "As", "As", "In", "In", "In", "In", "As", "In", "As", "In", "As", "In", "As", "In", "As", "In", "As", "In", "As", "In", "As", "In", "As", "In", "As", "In", "As", "In", "As", "In", "As", "In", "As", "In", "As", "In", "As", "In", "As", "In", "As", "In", "As", "In", "As", "In", "As", "In", "As", "In", "As", "In", "As", "In", "As", "As", "As", "In", "In", "In", "In", "As", "As", "In", "In", "In", "As", "As", "As", "As", "In", "In", "In", "As", "As", "As", "As", "In", "In", "In", "In", "As", "As", "In", "As", "As", "In", "As", "As", "Y", "Y", "Y", "Y", "Y", "Y", "Si", "Si", "Si", "Si", "Si", "Si", "Si", "Si", "Si", "Si", "Y", "Y", "Y", "Y", "Y", "Y", "Si", "Si", "Si", "Si", "Si", "Si", "Si", "Si", "Si", "Si", "Y", "Y", "Y", "Y", "Y", "Y", "Si", "Si", "Si", "Si", "Si", "Si", "Si", "Si", "Si", "Si", "Y", "Y"], "cartesian_positions_angstrom": [[2.167, 7.2, -15.671], [4.35, 9.403, -16.155], [8.626, 9.405, -16.155], [6.488, 7.139, -15.585], [0.024, 4.999, -16.072], [4.307, 4.999, -16.072], [6.487, 11.39, -14.874], [2.169, 2.975, -14.845], [2.169, 11.593, -14.818], [6.487, 3.074, -14.779], [2.172, 9.218, -14.248], [6.493, 9.134, -14.151], [2.164, 5.229, -13.699], [6.485, 5.238, -13.661], [4.3, 7.275, -13.412], [0.032, 7.275, -13.409], [6.478, 1.043, -12.91], [0.163, 11.078, -12.701], [4.169, 11.07, -12.697], [4.22, 3.334, -12.698], [0.114, 3.326, -12.699], [2.17, 1.227, -12.123], [2.157, 8.695, -11.892], [6.472, 8.548, -11.845], [2.172, 6.04, -10.791], [6.484, 5.931, -10.773], [6.489, 2.513, -10.155], [0.06, 4.443, -9.823], [4.273, 4.438, -9.815], [2.167, 2.48, -9.816], [8.616, 11.091, -9.761], [4.366, 11.091, -9.759], [6.492, 9.628, -9.399], [2.172, 9.71, -9.387], [2.166, 7.603, -7.731], [6.486, 7.557, -7.72], [6.486, 1.655, -7.609], [4.311, 6.024, -7.562], [0.02, 6.023, -7.564], [8.58, 0.1, -7.453], [4.389, 0.102, -7.453], [2.165, 1.488, -7.447], [2.16, 3.054, -5.399], [0.0, 10.689, -5.399], [2.16, 9.162, -5.399], [0.0, 4.581, -5.399], [6.478, 3.054, -5.399], [4.319, 10.689, -5.399], [6.478, 9.162, -5.399], [4.319, 4.581, -5.399], [4.319, 6.108, -3.239], [2.16, 1.527, -3.239], [4.319, 12.216, -3.239], [2.16, 7.635, -3.239], [0.0, 6.108, -3.239], [6.478, 1.527, -3.239], [0.0, 12.216, -3.239], [6.478, 7.635, -3.239], [6.478, 9.162, -1.08], [4.319, 4.581, -1.08], [6.478, 3.054, -1.08], [4.319, 10.689, -1.08], [2.16, 9.162, -1.08], [0.0, 4.581, -1.08], [2.16, 3.054, -1.08], [0.0, 10.689, -1.08], [0.0, 0.0, 1.08], [6.478, 7.635, 1.08], [0.0, 6.108, 1.08], [6.478, 1.527, 1.08], [4.319, 0.0, 1.08], [2.16, 7.635, 1.08], [4.319, 6.108, 1.08], [2.16, 1.527, 1.08], [2.16, 3.054, 3.239], [0.0, 10.689, 3.239], [2.16, 9.162, 3.239], [0.0, 4.581, 3.239], [6.478, 3.054, 3.239], [4.319, 10.689, 3.239], [6.478, 9.162, 3.239], [4.319, 4.581, 3.239], [4.319, 6.108, 5.399], [2.16, 1.527, 5.399], [4.319, 0.0, 5.399], [2.16, 7.635, 5.399], [0.0, 6.108, 5.399], [6.478, 1.527, 5.399], [0.0, 0.0, 5.399], [6.478, 7.635, 5.399], [8.634, 4.55, 7.525], [4.315, 4.553, 7.531], [2.147, 9.176, 7.546], [6.482, 9.175, 7.546], [6.475, 3.036, 7.556], [2.154, 3.036, 7.557], [4.316, 10.694, 7.568], [8.634, 10.714, 7.6], [4.312, 6.095, 9.644], [8.632, 6.057, 9.659], [4.31, 0.049, 9.694], [2.139, 7.594, 9.695], [6.486, 7.593, 9.695], [6.474, 1.567, 9.755], [2.149, 1.567, 9.756], [8.629, 0.032, 9.77], [2.161, 9.235, 11.739], [6.455, 9.234, 11.74], [4.309, 10.715, 11.832], [4.309, 4.62, 11.858], [8.63, 4.578, 11.874], [8.627, 10.701, 11.956], [6.446, 3.014, 11.973], [2.173, 3.011, 11.976], [8.631, 6.496, 13.686], [4.312, 6.499, 13.7], [6.35, 1.343, 14.062], [2.265, 1.336, 14.066], [8.624, 12.243, 14.162], [6.471, 8.007, 14.185], [2.152, 8.007, 14.184], [4.31, 11.757, 14.283], [4.306, 4.362, 15.492], [8.628, 4.438, 15.526], [2.178, 10.23, 16.36], [6.444, 10.228, 16.361], [6.554, 2.613, 16.55], [2.065, 2.607, 16.555], [6.454, 6.353, 16.624], [2.164, 6.351, 16.623], [8.635, 0.179, 17.142], [8.63, 8.42, 17.323], [4.309, 8.428, 17.399], [4.314, 4.349, 17.828], [8.633, 4.316, 17.896], [4.314, 1.96, 18.417], [4.312, 10.626, 18.457], [8.628, 10.472, 18.557], [8.628, 6.519, 18.767], [4.309, 6.505, 18.814], [6.46, 8.519, 19.686], [2.161, 8.518, 19.687], [6.459, 4.542, 19.847], [2.164, 4.546, 19.848], [6.485, 0.206, 19.649], [2.138, 0.202, 19.648], [8.636, 2.35, 20.402], [4.315, 2.365, 20.759], [8.634, 6.806, 21.103], [4.314, 6.941, 21.146], [8.634, 10.263, 20.949], [4.314, 10.264, 20.88], [8.632, 4.397, 21.862], [4.313, 4.53, 21.884], [8.631, 0.354, 21.812], [4.312, 0.26, 21.864], [6.498, 2.362, 22.893], [2.128, 2.363, 22.891], [6.465, 10.608, 23.005], [2.157, 10.608, 23.006], [6.487, 6.358, 23.067], [2.139, 6.358, 23.068], [8.634, 8.504, 23.683], [4.316, 8.491, 23.742], [8.635, 0.552, 24.192], [4.315, 0.624, 24.238], [8.637, 4.166, 24.246], [4.318, 4.06, 24.223], [8.631, 10.506, 25.128], [4.312, 10.498, 25.156], [8.633, 6.516, 25.155], [4.314, 6.451, 25.104], [6.451, 8.509, 26.219], [2.174, 8.508, 26.218]]}, "structure_relaxed_in_r2scan": {"lattice_angstrom": [[8.638, 0.0, 0.0], [0.0, 12.216, 0.0], [-2.175, -4.863, 42.408]], "species": ["Si", "Y", "Y", "Si", "Y", "Y", "Si", "Si", "Si", "Si", "Si", "Si", "Si", "Si", "Y", "Y", "In", "Y", "Y", "Y", "Y", "As", "As", "As", "Y", "Y", "In", "As", "As", "In", "As", "As", "In", "In", "As", "As", "As", "In", "In", "In", "In", "As", "In", "As", "In", "As", "In", "As", "In", "As", "In", "As", "In", "As", "In", "As", "In", "As", "In", "As", "In", "As", "In", "As", "In", "As", "In", "As", "In", "As", "In", "As", "In", "As", "In", "As", "In", "As", "In", "As", "In", "As", "In", "As", "In", "As", "In", "As", "In", "As", "As", "As", "In", "In", "In", "In", "As", "As", "In", "In", "In", "As", "As", "As", "As", "In", "In", "In", "As", "As", "As", "As", "In", "In", "In", "In", "As", "As", "In", "As", "As", "In", "As", "As", "Y", "Y", "Y", "Y", "Y", "Y", "Si", "Si", "Si", "Si", "Si", "Si", "Si", "Si", "Si", "Si", "Y", "Y", "Y", "Y", "Y", "Y", "Si", "Si", "Si", "Si", "Si", "Si", "Si", "Si", "Si", "Si", "Y", "Y", "Y", "Y", "Y", "Y", "Si", "Si", "Si", "Si", "Si", "Si", "Si", "Si", "Si", "Si", "Y", "Y"], "cartesian_positions_angstrom": [[2.166, 7.158, -15.576], [4.347, 9.424, -16.197], [8.629, 9.424, -16.198], [6.485, 7.147, -15.541], [0.011, 5.03, -16.141], [4.323, 5.03, -16.141], [6.486, 11.377, -14.916], [2.166, 3.094, -14.928], [2.168, 11.485, -14.874], [6.486, 3.092, -14.812], [2.17, 9.153, -14.278], [6.491, 9.132, -14.207], [2.167, 5.254, -13.728], [6.486, 5.226, -13.684], [4.299, 7.276, -13.41], [0.033, 7.276, -13.409], [6.488, 1.034, -12.935], [0.183, 11.044, -12.716], [4.154, 11.04, -12.715], [4.189, 3.315, -12.777], [0.144, 3.315, -12.777], [2.168, 1.164, -12.078], [2.162, 8.724, -11.889], [6.476, 8.588, -11.868], [2.169, 5.988, -10.857], [6.484, 5.878, -10.846], [6.487, 2.508, -10.181], [0.053, 4.418, -9.786], [4.283, 4.415, -9.784], [2.165, 2.548, -9.849], [8.615, 11.068, -9.729], [4.361, 11.069, -9.729], [6.488, 9.603, -9.396], [2.169, 9.684, -9.374], [2.164, 7.62, -7.654], [6.483, 7.566, -7.663], [6.483, 1.66, -7.6], [4.301, 6.03, -7.594], [0.027, 6.03, -7.594], [8.584, 0.111, -7.47], [4.381, 0.112, -7.47], [2.164, 1.511, -7.456], [2.16, 3.054, -5.399], [0.0, 10.689, -5.399], [2.16, 9.162, -5.399], [0.0, 4.581, -5.399], [6.478, 3.054, -5.399], [4.319, 10.689, -5.399], [6.478, 9.162, -5.399], [4.319, 4.581, -5.399], [4.319, 6.108, -3.239], [2.16, 1.527, -3.239], [4.319, 12.216, -3.239], [2.16, 7.635, -3.239], [0.0, 6.108, -3.239], [6.478, 1.527, -3.239], [0.0, 12.216, -3.239], [6.478, 7.635, -3.239], [6.478, 9.162, -1.08], [4.319, 4.581, -1.08], [6.478, 3.054, -1.08], [4.319, 10.689, -1.08], [2.16, 9.162, -1.08], [0.0, 4.581, -1.08], [2.16, 3.054, -1.08], [0.0, 10.689, -1.08], [0.0, 0.0, 1.08], [6.478, 7.635, 1.08], [0.0, 6.108, 1.08], [6.478, 1.527, 1.08], [4.319, 0.0, 1.08], [2.16, 7.635, 1.08], [4.319, 6.108, 1.08], [2.16, 1.527, 1.08], [2.16, 3.054, 3.239], [0.0, 10.689, 3.239], [2.16, 9.162, 3.239], [0.0, 4.581, 3.239], [6.478, 3.054, 3.239], [4.319, 10.689, 3.239], [6.478, 9.162, 3.239], [4.319, 4.581, 3.239], [4.319, 6.108, 5.399], [2.16, 1.527, 5.399], [4.319, 0.0, 5.399], [2.16, 7.635, 5.399], [0.0, 6.108, 5.399], [6.478, 1.527, 5.399], [0.0, 0.0, 5.399], [6.478, 7.635, 5.399], [8.635, 4.552, 7.516], [4.316, 4.553, 7.521], [2.151, 9.18, 7.558], [6.481, 9.18, 7.558], [6.478, 3.036, 7.572], [2.153, 3.036, 7.572], [4.316, 10.706, 7.56], [8.635, 10.72, 7.582], [4.314, 6.084, 9.664], [8.633, 6.048, 9.678], [4.313, 0.048, 9.723], [2.142, 7.591, 9.675], [6.486, 7.591, 9.675], [6.476, 1.574, 9.757], [2.15, 1.575, 9.757], [8.632, 0.03, 9.779], [2.16, 9.225, 11.744], [6.464, 9.225, 11.744], [4.312, 10.706, 11.825], [4.312, 4.635, 11.87], [8.632, 4.6, 11.889], [8.631, 10.7, 11.925], [6.453, 3.025, 12.01], [2.172, 3.024, 12.011], [8.631, 6.512, 13.732], [4.312, 6.519, 13.741], [6.367, 1.326, 14.039], [2.255, 1.324, 14.039], [8.629, 12.186, 14.228], [6.473, 8.032, 14.165], [2.15, 8.032, 14.165], [4.312, 11.785, 14.305], [4.312, 4.347, 15.436], [8.631, 4.436, 15.521], [2.159, 10.211, 16.398], [6.465, 10.211, 16.398], [6.544, 2.639, 16.534], [2.08, 2.638, 16.533], [6.459, 6.343, 16.644], [2.165, 6.343, 16.644], [8.63, 0.234, 17.184], [8.631, 8.417, 17.367], [4.311, 8.415, 17.414], [4.313, 4.458, 17.771], [8.631, 4.275, 17.902], [4.312, 2.162, 18.488], [4.312, 10.603, 18.468], [8.631, 10.503, 18.571], [8.631, 6.49, 18.743], [4.312, 6.541, 18.843], [6.48, 8.501, 19.686], [2.144, 8.501, 19.686], [6.436, 4.529, 19.842], [2.189, 4.527, 19.841], [6.482, 0.228, 19.646], [2.144, 0.226, 19.647], [8.631, 2.353, 20.49], [4.312, 2.411, 20.838], [8.631, 6.734, 21.069], [4.312, 7.011, 21.188], [8.63, 10.25, 20.95], [4.312, 10.227, 20.875], [8.632, 4.397, 21.878], [4.312, 4.613, 21.887], [8.632, 0.294, 21.805], [4.313, 0.231, 21.792], [6.494, 2.335, 22.892], [2.131, 2.334, 22.892], [6.455, 10.607, 23.017], [2.169, 10.606, 23.018], [6.5, 6.348, 23.073], [2.125, 6.349, 23.073], [8.631, 8.495, 23.776], [4.312, 8.48, 23.811], [8.631, 0.517, 24.159], [4.312, 0.499, 24.158], [8.632, 4.18, 24.234], [4.313, 4.11, 24.189], [8.631, 10.517, 25.134], [4.312, 10.492, 25.187], [8.632, 6.48, 25.157], [4.313, 6.429, 25.12], [6.452, 8.484, 26.271], [2.173, 8.485, 26.27]]}}], "notes_on_the_results": {"notes": ["at electron barriers under 0.11 eV the Fermi level is inside r²SCAN's own conduction band, whose electrons may hold the barrier up", "in its cell the two crystals have mixed, so the interface isn't abrupt: the barrier there is that of the mixed layer found, and not of the contact's own crystal and face, and the interface energy includes the heat of that reaction, as far as this thin cell and short search let it go", "the search could add or remove atoms at the chemical potentials given, as if from a reservoir, and the interface energy includes what that gained; had the two crystals been their only source, with pure elements left over, the same cells would give 0.52 J/m², or less if those elements reacted in turn"]}, "run_times": ["structure search with the learned potential PET-MAD (174 atoms): 993 s on 16 vCPUs (AMD EPYC).", "r²SCAN relaxation in our DFT code (174 atoms): 192 s on 60 vCPUs (Intel Xeon).", "r²SCAN single point in our DFT code (174 atoms): 233 s on 60 vCPUs (AMD EPYC)."]}